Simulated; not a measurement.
{"formula": "Na5PS4F2", "space_group": "Amm2", "property": "electric field gradients and quadrupole couplings", "method": {"name": "r²SCAN", "program": "dft", "known_error": "In our tests on 74 crystals, 83 quadrupole couplings of various elements lay typically 10% from the measured ones, and within 25% four times in five, though small ones can be far off."}, "notes": ["The gradients are for atoms at rest. Vzz is the tensor's principal value of largest size. A coupling is the size of eQVzz/h, for the isotope's tabulated quadrupole moment Q (Stone, IAEA, INDC(NDS)-0833, 2021). A site's number counts its element's sites in the structure's order.", "The remaining notes are on the crystal's structure and ground state.", "The gap in r²SCAN is typically 20 to 30% too narrow, by our tests."], "caution": "Some of these results are doubtful; see the notes after them.", "structure": {"cell": {"a": 7.273, "b": 10.63, "c": 6.154}, "sites": [["Na", "2a", 0, 0, 0], ["Na", "8f", 0.2162, 0.2144, 0.3815], ["P", "2b", 0.5, 0, 0.8698], ["S", "4c", 0.266, 0, 0.6815], ["S", "4e", 0.5, 0.1542, 0.0686], ["F", "4d", 0, 0.1957, 0.1212]], "relaxed_in": "r²SCAN", "starting_structure": "a calculated one, made by putting other elements into a structure from the Materials Project or the Crystallography Open Database and relaxing it with the learned potential PET-OMat"}, "values": {"sites": {"Na1": {"Vzz_1e21_V_per_m2": -1.55, "asymmetry": 0.07, "Vzz_axis": "along b", "isotope": "23Na", "quadrupole_coupling_size_MHz": 3.89, "highest_NQR_line_MHz": 1.95}, "Na2": {"Vzz_1e21_V_per_m2": 1.08, "asymmetry": 0.88, "Vzz_axis": "at 86° to its shortest bond (to F)", "isotope": "23Na", "quadrupole_coupling_size_MHz": 2.71, "highest_NQR_line_MHz": 1.52}, "P": {"Vzz_1e21_V_per_m2": 0.71, "asymmetry": 0.25}, "S1": {"Vzz_1e21_V_per_m2": 19.7, "asymmetry": 0.06, "isotope": "33S", "quadrupole_coupling_size_MHz": 33.0, "highest_NQR_line_MHz": 16.5}, "S2": {"Vzz_1e21_V_per_m2": 19.8, "asymmetry": 0.13, "isotope": "33S", "quadrupole_coupling_size_MHz": 33.3, "highest_NQR_line_MHz": 16.7}, "F": {"Vzz_1e21_V_per_m2": 1.13, "asymmetry": 0.61}}}, "ground_state": {"method": "r²SCAN", "program": "dft", "energy_above_hull_meV_per_atom": 38, "magnetic_order": "none"}, "notes_on_the_results": {"notes": ["Where the asymmetry is near 1, Vzz's sign and axis say little."]}, "run_times": {"this_property": ["r²SCAN single point with electric field gradients (12 atoms, 180 k-points): 24 s on 4 vCPUs (Intel Xeon)."]}}